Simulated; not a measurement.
{"formula": "Sr2CaSbN", "space_group": "P4/mmm", "property": "relaxed structure and formation energy", "method": {"name": "r²SCAN+rVV10", "program": "dft", "known_error": "On compounds with a large volume per atom in our tests, it missed measured formation enthalpies by 0.06 eV per atom and volumes by 1.7% on average. Its competing phases and elements may have used one too. Put on one zero, their energies agreed within 0.13 meV per atom in nine of ten, but about one magnetic run in fifty ended in another state."}, "notes": ["A learned potential took the relaxation's first steps, and DFT finished it. No distortion of lower symmetry was looked for, except any that an order of spins or orbitals brings, so the crystal may be unstable against one.", "The values with spin–orbit coupling rest on a further run, with no atom moved. All the others leave it out.", "The hull is built from a list of measured and predicted phases of these elements, in the same method. Most of those were relaxed by a learned potential and then loosely by DFT, which in a few left the potential's cell as it was.", "Our list of phases has no other structure of this formula, so none was compared."], "caution": "Some of these results are doubtful; see the notes after them.", "values": {"formation_energy_eV_per_atom": -1.207, "energy_above_hull_meV_per_atom": 16, "cohesive_energy_eV_per_atom": 3.95, "band_gap_eV": 0.42, "gap_is_direct": true, "least_direct_gap_eV": 0.42, "density_g_per_cm3": 4.5, "volume_Å3_per_atom": 25.91, "magnetic_order": "none", "formation_energy_with_spin_orbit_eV_per_atom": -1.207, "band_gap_with_spin_orbit_eV": 0.37, "least_direct_gap_with_spin_orbit_eV": 0.37, "dimensions_of_bonding": 3, "is_polar": false, "nearest_neighbours_Å": {"Ca–N": 2.43, "Sr–N": 2.58, "Sr–Sb": 3.55}, "neighbours": {"Sr": "2 N at 2.58 Å (180° apart), 4 Ca at 3.55 Å and 4 Sb at 3.55 Å", "Ca": "2 N at 2.43 Å (180° apart), 8 Sr at 3.55 Å and 4 Sb at 3.65 Å", "Sb": "8 Sr at 3.55 Å and 4 Ca at 3.65 Å [cuboctahedron]", "N": "2 Ca at 2.43 Å and 4 Sr at 2.58 Å [NCa₂Sr₄ octahedron]"}, "shortest_distances_of_other_pairs_Å": {"Sr–Sr": 3.65}, "lowest_mixture_of_other_formulas": [{"formula": "Sr3SbN", "space_group": "Pm-3m", "share_of_atoms": 0.667, "formation_energy_eV_per_atom": -1.17, "structure_is_from": "the Materials Project"}, {"formula": "Ca3SbN", "space_group": "Pm-3m", "share_of_atoms": 0.333, "formation_energy_eV_per_atom": -1.332, "structure_is_from": "the Materials Project"}], "energy_above_that_mixture_meV_per_atom": 16}, "structure": {"cell": {"a": 5.16, "c": 4.865}, "sites": [["Sr", "2e", 0, 0.5, 0.5], ["Ca", "1a", 0, 0, 0], ["Sb", "1c", 0.5, 0.5, 0], ["N", "1b", 0, 0, 0.5]], "relaxed_in": "r²SCAN+rVV10", "before_relaxation": {"source": "a calculated one from the Alexandria database", "space_group": "P4/mmm", "cell": {"a": 5.214, "c": 4.905}, "sites": [["Sr", "2e", 0, 0.5, 0.5], ["Ca", "1a", 0, 0, 0], ["Sb", "1c", 0.5, 0.5, 0], ["N", "1b", 0, 0, 0.5]]}}, "notes_on_the_results": {"notes": ["With a gap as narrow as this crystal's, r²SCAN+rVV10 can put the wrong valley lowest, as it does in Ge.", "The formation energy is relative to fcc Sr (ferromagnetic in r²SCAN+rVV10, unlike the real metal; the moments lower it by about 8 meV per atom), fcc Ca, rhombohedral Sb and N₂ molecules.", "No moments survive from a start with parallel spins.", "The band gap is direct, at Γ.", "Spin–orbit coupling changes the gap little, and narrows the direct gaps little on average, so the bands are taken not to be inverted by it.", "In r²SCAN+rVV10, a gap as narrow as this crystal's is often half the real one, or less."]}, "run_times": {"relaxation_and_ground_state": ["The learned potential PET-MAD, first guess at the structure, which DFT may not use (5 atoms): 13 s on 4 vCPUs (AMD EPYC).", "r²SCAN+rVV10 single point, 3 runs (5 atoms): from 5 s (5×5×5 k-mesh) to 8 s (5×5×5 k-mesh, spin-polarised) on 4 vCPUs (AMD EPYC), summing to 19 s.", "r²SCAN+rVV10 relaxation (5 atoms, 128 k-points, 5 steps): 11 s on 4 vCPUs (AMD EPYC).", "r²SCAN+rVV10 single point with band energies, 2 runs (5 atoms, 180 k-points): 6 s (bands at 3 k-points) and 11 s (bands at 100 k-points) on 4 vCPUs (AMD EPYC).", "r²SCAN+rVV10+SOC single point with band energies (5 atoms, 5×5×5 k-mesh, bands at 10 k-points): 9 s on 4 vCPUs (AMD EPYC).", "r²SCAN+rVV10+SOC single point with band energies (5 atoms, 5×5×5 k-mesh, with a search for the band edges over many further k-points): 6 s on 16 vCPUs (AMD EPYC).", "Together these used 6.2 vCPU-minutes."]}}